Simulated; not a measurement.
{"formula": "LaGaO3", "space_group": "Pnma", "property": "core-level shift in X-ray photoemission", "of": {"line": "Ga 2p", "reference": "gallium, in space group 64"}, "method": {"name": "r²SCAN without spin–orbit coupling, with a core electron taken out of one atom in a supercell of 80 atoms, and the valence electrons relaxed (ΔSCF). Our own script subtracts the reference crystal's result", "program": "VASP 6.6.1, with our DFT code and pydefect 0.10.1 for a charged supercell's images", "known_error": "In our tests on 16 lines of oxides with a gap, 11 shifts were 0.4 to 1.5 eV above the measured ones, by 1.1 on average, and the others, which were Ti's and those of the narrow-gap Bi₂O₂Se, were up to 0.8 below them."}, "notes": ["The hole leaves the supercell charged. The screening part includes a correction of +0.46 eV for its periodic images, with the electrons' permittivity of 4.6 to 4.7 that our DFT code gives in r²SCAN.", "Counted from the valence band's top, as the known error's measurements of such crystals are too, a shift tells as much of that top as of the atom's charge. Counted from the Fermi level, as most spectra are, the line would lie higher by up to that top's real distance from the conduction band. The top is r²SCAN's, whose error differs between kinds of state, so a small shift between two crystals with unlike tops may be the functional's.", "A positive shift is a higher binding energy than the reference's. The initial-state part is from the level's depth in the ground state, and the screening part is positive where the hole is screened less well than in the reference. Satellites, vibrations and surfaces are left out.", "The level's depth is from the crystal's own cell, and the screening part from two runs of the supercell with the same settings, with the hole and without. There the hole's atom is a species of its own, and the others may have softer PAW files.", "The reference was calculated at its measured structure.", "The remaining notes are on the crystal's structure and ground state.", "The gap in r²SCAN is typically 20 to 30% too narrow, by our tests."], "structure": {"cell": {"a": 5.501, "b": 7.782, "c": 5.523}, "sites": [["La", "4c", 0.0203, 0.25, 0.4947], ["Ga", "4a", 0, 0, 0], ["O", "4c", -0.0086, 0.25, 0.9307], ["O", "8d", 0.2262, 0.5371, 0.7267]], "relaxed_in": "r²SCAN", "starting_structure": "a measured one from the Crystallography Open Database"}, "values": {"binding_energy_from_the_valence_band_top_eV": 1115.02, "binding_energy_shift_eV": -1.38, "initial_state_part_eV": -3.37, "screening_part_eV": 1.98, "counted_from": "the valence band's top", "reference_counted_from": "the Fermi level"}, "ground_state": {"method": "r²SCAN", "program": "our DFT code", "energy_above_hull_meV_per_atom": 0, "magnetic_order": "none"}, "run_times": {"this_property": ["Our DFT code, r²SCAN DFPT permittivity and Born charges with their ground state (20 atoms, 36 k-points, further k-points of its own for the field's response): 10 s on 16 vCPUs (AMD EPYC).", "pydefect, image-charge correction: 2 s on 4 vCPUs (Intel Xeon).", "Its runs, timed or not, include those on its reference."]}}